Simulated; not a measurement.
{"formula": "Ba2Ti6O11N2", "space_group": "C2/m", "property": "refractive index and optical absorption", "method": {"name": "r²SCAN by independent particles, moved to HSE06's gap, without excitons, local fields, phonons or spin–orbit coupling", "program": "dft", "known_error": "In our tests on 54 crystals with direct gaps over 1.2 eV, it missed the refractive index measured below the gap by 3% on average, while Abbe numbers were about a quarter too high, and absorption near the edge was often only half the measured."}, "notes": ["The onsets share the error of HSE06's gap. In our tests on 25 oxides of early transition metals to which it gave 2 to 4 eV, HSE06 missed the measured gap, mostly an edge of absorption, by 0.4 eV on average, and was usually too wide.", "The remaining notes are on the crystal's structure and ground state.", "The gap in r²SCAN is typically 20 to 30% too narrow, by our tests."], "structure": {"cell": {"a": 15.149, "b": 3.915, "c": 9.172, "beta": 98.81}, "sites": [["Ba", "4i", 0.455, 0, 0.2355], ["Ti", "4i", 0.1216, 0, 0.0872], ["Ti", "4i", 0.1725, 0, 0.4417], ["Ti", "4i", 0.242, 0, 0.7582], ["O", "2a", 0, 0, 0], ["O", "4i", 0.0753, 0, 0.2876], ["O", "4i", 0.1271, 0, 0.6169], ["O", "4i", 0.1615, 0, 0.9085], ["O", "4i", 0.2428, 0, 0.2291], ["O", "4i", 0.3616, 0, 0.8913], ["N", "4i", 0.2962, 0, 0.5799]], "relaxed_in": "r²SCAN", "starting_structure": "a calculated one from the Alexandria database"}, "values": {"refractive_index_at_long_wavelengths": 2.33, "electronic_permittivity": 5.45, "refractive_index_at_589_nm": 2.46, "refractive_index_at_589_nm_by_polarisation": {"nearly perpendicular to the bc plane": 2.32, "along b": 2.49, "at 6° from c": 2.56}, "birefringence_at_long_wavelengths": 0.191, "birefringence_at_589_nm": 0.245, "abbe_number": 13, "onset_of_direct_absorption_at_1_per_μm_eV": 2.93, "onset_above_band_gap_eV": 0.02, "onset_of_direct_absorption_at_10_per_μm_eV": 3.65, "direct_absorption_at_589_nm_per_μm": 0, "efficiency_of_an_ideal_solar_cell_0.5_μm_thick_by_direct_absorption_percent": 5.3}, "ground_state": {"method": "r²SCAN", "program": "dft", "energy_above_hull_meV_per_atom": 26, "magnetic_order": "none"}, "notes_on_the_results": {"notes": ["Every transition is moved up by 0.95 eV, which makes the least direct gap 2.92 eV, as in HSE06. That is also its band gap, to within 0.02 eV.", "The transition across r²SCAN's least direct gap, at Γ, is weak: its Kane energy 2|p|²/m is 0.43 eV, as a mean over polarisations. The first transition at that point whose mean Kane energy is 1 eV or more lies 2.24 eV higher.", "Some polarisation reaches 1 per μm at 2.92 eV, and at 3.45 eV all of them do, a spread of 0.53 eV. The first polarisation lies along b and the last nearly perpendicular to the bc plane, 90° apart.", "Up to 10 eV, the mean ε₂, smoothed by 0.1 eV, has peaks of 3.8 at 4.0 eV, 7.5 at 5.7 eV and 5.8 at 8.6 eV.", "Sunlight (AM1.5G) offers 2.4 mA/cm² above the band gap of 2.91 eV, of which a film 500 nm thick on a mirror, with no reflection at its front, absorbs 2.2. With only the radiative loss of a perfect absorber with that gap, a film's efficiency would be 5.3%.", "The remaining notes are on the crystal's structure and ground state.", "Another structure of this formula, one from the Materials Project in space group Cm, lies 10 meV per atom below the crystal."]}, "run_times": {"this_property": ["HSE06 single point with band energies (21 atoms, 36 k-points, bands at 4 k-points): 21 s on 16 vCPUs (AMD EPYC).", "r²SCAN single point with independent-particle optics (21 atoms, 60 k-points, 184 bands, k·p interpolation between the k-points): 75 s on 4 vCPUs (AMD EPYC).", "r²SCAN single point with independent-particle optics (21 atoms, 60 k-points, 1 k-point for the optics, 70 empty bands): 25 s on 4 vCPUs (AMD EPYC).", "Together these used 12 vCPU-minutes."]}}